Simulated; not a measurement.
{"formula": "CaRuO3", "space_group": "P6_322", "property": "infrared spectrum", "method": {"name": "PBEsol+U (U = 3.5 eV on Ru), from the harmonic vibrations at Γ and the Born charges", "program": "dft", "known_error": "In our tests of r²SCAN on 200 measured infrared and Raman lines of 41 crystals, half of the frequencies were within 1.6% and nine in ten within 7%, soft ones worst, but no intensity was compared with a measurement; none of those tests was on a magnet or was in PBEsol+U."}, "notes": ["By symmetry, the optical modes are 13A, seen in Raman spectra alone; and 12B1 + 16B2 + 16B3, seen in both Raman and infrared spectra.", "Only a few kinds of bond are examined in naming a mode's motion, so it may also stretch others.", "The lines are at their harmonic, transverse frequencies. Stability away from Γ wasn't calculated. Intensities are areas, averaged over directions and for a mole of the formula as it's written. A relative one has the largest as 100, and is null where symmetry forbids the line. Brackets give the direction of the field that is absorbed. Only the main shares of the kinetic energy are given.", "HSE06, or a U, can also open a gap in a crystal that is really a metal, and an insulator's response then doesn't apply to it.", "The remaining notes are on the crystal's structure and ground state.", "Without a U, r²SCAN can turn an insulating oxide or halide with moments into a metal.", "r²SCAN can give a metal moments that are too large, or that the real one lacks, and can choose the wrong order."], "caution": "Some of these results are doubtful; see the notes after them.", "values": {"infrared_active_lines": 44, "strongest_line_cm-1": 454, "its_intensity_km_per_mol": 1344, "total_intensity_km_per_mol": 3463, "highest_polar_longitudinal_frequency_cm-1": 674, "lines": [{"frequency_cm-1": 52, "symmetry": "B2 (∥ b)", "relative_intensity": 0, "raman_active": true, "kinetic_energy": "Ru 63%, O 37%"}, {"frequency_cm-1": 59, "symmetry": "B2 (∥ b)", "relative_intensity": 0, "raman_active": true, "kinetic_energy": "Ru 67%, O 20%"}, {"frequency_cm-1": 74, "symmetry": "B3 (∥ a)", "relative_intensity": 0, "raman_active": true, "kinetic_energy": "Ru 63%, O 26%"}, {"frequency_cm-1": 90, "symmetry": "B3 (∥ a)", "relative_intensity": 0, "raman_active": true, "kinetic_energy": "Ru 39%, Ca 37%, O 24%"}, {"frequency_cm-1": 108, "symmetry": "B3 (∥ a)", "relative_intensity": 1, "raman_active": true, "kinetic_energy": "Ca 47%, O 41%"}, {"frequency_cm-1": 120, "symmetry": "B3 (∥ a)", "relative_intensity": 0, "raman_active": true, "kinetic_energy": "O 40%, Ru 36%, Ca 24%"}, {"frequency_cm-1": 126, "symmetry": "B2 (∥ b)", "relative_intensity": 1, "raman_active": true, "kinetic_energy": "Ca 58%, O 38%"}, {"frequency_cm-1": 130, "symmetry": "A", "relative_intensity": null, "raman_active": true, "kinetic_energy": "Ru 71%, O 21%"}, {"frequency_cm-1": 175, "symmetry": "B2 (∥ b)", "relative_intensity": 0, "raman_active": true, "kinetic_energy": "Ca 95%"}, {"frequency_cm-1": 180, "symmetry": "B3 (∥ a)", "relative_intensity": 0, "raman_active": true, "kinetic_energy": "Ca 86%"}, {"frequency_cm-1": 183, "symmetry": "A", "relative_intensity": null, "raman_active": true, "kinetic_energy": "Ca 54%, Ru 30%, O 16%"}, {"frequency_cm-1": 190, "symmetry": "B2 (∥ b)", "relative_intensity": 5, "raman_active": true, "kinetic_energy": "Ru 62%, O 19%, Ca 18%"}, {"frequency_cm-1": 194, "symmetry": "B3 (∥ a)", "relative_intensity": 0, "raman_active": true, "kinetic_energy": "Ru 86%"}, {"frequency_cm-1": 199, "symmetry": "A", "relative_intensity": null, "raman_active": true, "kinetic_energy": "Ru 55%, Ca 36%"}, {"frequency_cm-1": 202, "symmetry": "B1 (∥ c)", "relative_intensity": 0, "raman_active": true, "kinetic_energy": "Ru 89%"}, {"frequency_cm-1": 203, "symmetry": "B2 (∥ b)", "relative_intensity": 2, "raman_active": true, "kinetic_energy": "O 57%, Ru 25%, Ca 18%"}, {"frequency_cm-1": 211, "symmetry": "B2 (∥ b)", "relative_intensity": 0, "raman_active": true, "kinetic_energy": "Ca 74%"}, {"frequency_cm-1": 221, "symmetry": "A", "relative_intensity": null, "raman_active": true, "kinetic_energy": "Ca 84%"}, {"frequency_cm-1": 226, "symmetry": "B2 (∥ b)", "relative_intensity": 7, "raman_active": true, "kinetic_energy": "Ca 56%, O 24%, Ru 20%"}, {"frequency_cm-1": 227, "symmetry": "B1 (∥ c)", "relative_intensity": 18, "raman_active": true, "kinetic_energy": "Ca 77%, Ru 15%"}, {"frequency_cm-1": 236, "symmetry": "B3 (∥ a)", "relative_intensity": 2, "raman_active": true, "kinetic_energy": "Ca 53%, O 38%"}, {"frequency_cm-1": 243, "symmetry": "B3 (∥ a)", "relative_intensity": 0, "raman_active": true, "kinetic_energy": "Ca 60%, O 31%"}, {"frequency_cm-1": 257, "symmetry": "B1 (∥ c)", "relative_intensity": 0, "raman_active": true, "kinetic_energy": "Ca 75%, O 21%"}, {"frequency_cm-1": 279, "symmetry": "B3 (∥ a)", "relative_intensity": 0, "raman_active": true, "kinetic_energy": "O 54%, Ca 41%"}, {"frequency_cm-1": 284, "symmetry": "B2 (∥ b)", "relative_intensity": 3, "raman_active": true, "kinetic_energy": "O 59%, Ca 34%"}, {"frequency_cm-1": 293, "symmetry": "A", "relative_intensity": null, "raman_active": true, "kinetic_energy": "O 93%"}, {"frequency_cm-1": 321, "symmetry": "A", "relative_intensity": null, "raman_active": true, "kinetic_energy": "O 89%"}, {"frequency_cm-1": 322, "symmetry": "B1 (∥ c)", "relative_intensity": 0, "raman_active": true, "kinetic_energy": "O 87%"}, {"frequency_cm-1": 326, "symmetry": "B2 (∥ b)", "relative_intensity": 0, "raman_active": true, "kinetic_energy": "O 91%"}, {"frequency_cm-1": 330, "symmetry": "B3 (∥ a)", "relative_intensity": 0, "raman_active": true, "kinetic_energy": "O 89%"}, {"frequency_cm-1": 347, "symmetry": "B1 (∥ c)", "relative_intensity": 0, "raman_active": true, "kinetic_energy": "O 91%"}, {"frequency_cm-1": 355, "symmetry": "A", "relative_intensity": null, "raman_active": true, "kinetic_energy": "O 94%"}, {"frequency_cm-1": 359, "symmetry": "B1 (∥ c)", "relative_intensity": 1, "raman_active": true, "kinetic_energy": "O 92%"}, {"frequency_cm-1": 393, "symmetry": "B2 (∥ b)", "relative_intensity": 4, "raman_active": true, "kinetic_energy": "O 91%"}, {"frequency_cm-1": 396, "symmetry": "B3 (∥ a)", "relative_intensity": 7, "raman_active": true, "kinetic_energy": "O 90%"}, {"frequency_cm-1": 434, "symmetry": "B2 (∥ b)", "relative_intensity": 0, "raman_active": true, "kinetic_energy": "O 89%", "motion": "stretches Ru–O"}, {"frequency_cm-1": 435, "symmetry": "B3 (∥ a)", "relative_intensity": 18, "raman_active": true, "kinetic_energy": "O 90%", "motion": "stretches Ru–O"}, {"frequency_cm-1": 442, "symmetry": "A", "relative_intensity": null, "raman_active": true, "kinetic_energy": "O 92%", "motion": "stretches Ru–O"}, {"frequency_cm-1": 454, "symmetry": "B3 (∥ a)", "relative_intensity": 100, "raman_active": true, "kinetic_energy": "O 77%, Ru 21%", "motion": "stretches Ru–O"}, {"frequency_cm-1": 458, "symmetry": "B1 (∥ c)", "relative_intensity": 0, "raman_active": true, "kinetic_energy": "O 94%", "motion": "stretches Ru–O"}, {"frequency_cm-1": 458, "symmetry": "B2 (∥ b)", "relative_intensity": 0, "raman_active": true, "kinetic_energy": "O 78%, Ru 21%", "motion": "stretches Ru–O"}, {"frequency_cm-1": 461, "symmetry": "A", "relative_intensity": null, "raman_active": true, "kinetic_energy": "O 100%", "motion": "stretches Ru–O"}, {"frequency_cm-1": 462, "symmetry": "B1 (∥ c)", "relative_intensity": 3, "raman_active": true, "kinetic_energy": "O 97%", "motion": "stretches Ru–O"}, {"frequency_cm-1": 484, "symmetry": "A", "relative_intensity": null, "raman_active": true, "kinetic_energy": "O 98%", "motion": "stretches Ru–O"}, {"frequency_cm-1": 504, "symmetry": "B1 (∥ c)", "relative_intensity": 0, "raman_active": true, "kinetic_energy": "O 100%", "motion": "stretches Ru–O"}, {"frequency_cm-1": 543, "symmetry": "B2 (∥ b)", "relative_intensity": 0, "raman_active": true, "kinetic_energy": "O 100%", "motion": "stretches Ru–O"}, {"frequency_cm-1": 547, "symmetry": "B3 (∥ a)", "relative_intensity": 0, "raman_active": true, "kinetic_energy": "O 100%", "motion": "stretches Ru–O"}, {"frequency_cm-1": 564, "symmetry": "A", "relative_intensity": null, "raman_active": true, "kinetic_energy": "O 100%", "motion": "stretches Ru–O"}, {"frequency_cm-1": 582, "symmetry": "B1 (∥ c)", "relative_intensity": 20, "raman_active": true, "kinetic_energy": "O 88%", "motion": "stretches Ru–O"}, {"frequency_cm-1": 582, "symmetry": "B2 (∥ b)", "relative_intensity": 27, "raman_active": true, "kinetic_energy": "O 77%, Ru 23%", "motion": "stretches Ru–O"}, {"frequency_cm-1": 584, "symmetry": "B3 (∥ a)", "relative_intensity": 0, "raman_active": true, "kinetic_energy": "O 78%, Ru 22%", "motion": "stretches Ru–O"}, {"frequency_cm-1": 586, "symmetry": "B1 (∥ c)", "relative_intensity": 17, "raman_active": true, "kinetic_energy": "O 90%", "motion": "stretches Ru–O"}, {"frequency_cm-1": 591, "symmetry": "B2 (∥ b)", "relative_intensity": 14, "raman_active": true, "kinetic_energy": "O 77%, Ru 23%", "motion": "stretches Ru–O"}, {"frequency_cm-1": 593, "symmetry": "B3 (∥ a)", "relative_intensity": 4, "raman_active": true, "kinetic_energy": "O 77%, Ru 23%", "motion": "stretches Ru–O"}, {"frequency_cm-1": 659, "symmetry": "A", "relative_intensity": null, "raman_active": true, "kinetic_energy": "O 84%, Ru 16%", "motion": "stretches Ru–O"}, {"frequency_cm-1": 659, "symmetry": "B1 (∥ c)", "relative_intensity": 0, "raman_active": true, "kinetic_energy": "O 98%", "motion": "stretches Ru–O"}, {"frequency_cm-1": 662, "symmetry": "A", "relative_intensity": null, "raman_active": true, "kinetic_energy": "O 97%", "motion": "stretches Ru–O"}]}, "structure": {"cell": {"a": 5.505, "c": 5.085}, "sites": [["Ca", "2c", "1/3", "2/3", 0.25], ["Ru", "2b", 0, 0, 0.25], ["O", "6g", 0.7191, 0, 0]], "relaxed_in": "r²SCAN", "starting_structure": "a calculated one from the Open Quantum Materials Database"}, "ground_state": {"method": "r²SCAN", "program": "dft", "energy_above_hull_meV_per_atom": 66, "magnetic_order": "antiferromagnetic", "kind_of_order_is_decided_in_this_method": false}, "notes_on_the_results": {"notes": ["In r²SCAN the gap is under 0.3 eV, so the crystal was relaxed again in PBEsol+U, with a U of 3.5 eV on Ru. These results are for that crystal, and the structure that is given is the one from which it began. The new cell is 0.7% smaller, with the space group P2_12_12, and its gap on the k-mesh is 0.49 eV. Any axes, sites and symmetries in these results are that group's.", "The Born charges, as means over directions and each element's atoms, are 2.72 for Ca, 3.20 for Ru and −1.97 for O. A line's dipole needn't follow from the mean Born charges, since their principal values run from 1.97 to 3.02 for Ca, from 1.50 to 6.56 for Ru and from −3.14 to −0.86 for O.", "In PBEsol+U the crystal relaxed again into space group P2_12_12. So the given structure's own values may differ.", "The crystal has no gap in r²SCAN, and a separate run found one of 0.94 eV in HSE06. That gap is from a start with the d or f orbitals filled another way, which ends 13 meV per atom below the usual start, with no atom moved. A run from such a start needn't keep the magnetic order.", "The remaining notes are on the crystal's structure and ground state.", "The crystal lies 66 meV per atom above another structure of this formula, a measured one (COD 1533864) in space group Pnma.", "The magnetic order is undecided, since the lowest states are too close to rank with confidence.", "The ground state leaves out spin–orbit coupling, which is strong on Ru, and can change or remove the moments, and with them the order and any gap."]}, "run_times": {"this_property": ["PBEsol+U single point, 17 runs (20 atoms, spin-polarised): from 20 s (18 k-points, light settings) to 58 s (36 k-points) on 4 vCPUs (AMD EPYC), summing to 9.2 min.", "PBEsol+U single point, 2 runs (20 atoms, spin-polarised): 33 s (144 k-points) and 44 s (150 k-points) on 16 vCPUs (AMD EPYC).", "PBEsol+U search for the lowest filling of the orbitals, 3 runs (20 atoms, 12 k-points, spin-polarised, light settings): 24 s to 5.4 min each on 4 vCPUs (AMD EPYC), summing to 9.7 min.", "PBEsol+U relaxation, 2 runs (20 atoms, 72 k-points, spin-polarised): 37 s (6 steps) and 46 s (7 steps) on 16 vCPUs (AMD EPYC).", "PBEsol+U single point with band energies, 2 runs (20 atoms, 150 k-points, spin-polarised): 40 s (bands at 34 k-points) and 1.7 min (bands at 160 k-points) on 16 vCPUs (AMD EPYC).", "PBEsol+U DFPT Γ-point phonons, permittivity and Born charges with their ground state (20 atoms, 90 k-points, 480-point k-mesh for the field's response in a reduced basis, spin-polarised): 62 min on 16 vCPUs (AMD EPYC).", "Together these used 19 vCPU-hours."]}}